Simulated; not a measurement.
{"formula": "Sr2RhPtZn6", "space_group": "Fm-3m", "property": "plasma frequency and Fermi velocity", "method": {"name": "r²SCAN", "program": "The DFT code and BoltzTraP2 26.3.1", "known_error": "In our tests on 28 metals, its plasma frequencies missed the measured ones by 13% in the median and were mostly too high, most of all in the magnets Fe and FeSn, at 1.7 and 2.6 times the measured."}, "notes": ["BoltzTraP2 interpolated the bands from 45 irreducible k-points. The sums over the Fermi surface are at 300 K, without spin–orbit coupling. The plasma frequency is Drude's, unscreened. All electrons are taken to have one mean free path λ, which isn't calculated. Correlations that make electrons heavier are left out."], "structure": {"cell": {"a": 9.614}, "sites": [["Sr", "8c", 0.25, 0.25, 0.25], ["Rh", "4a", 0, 0, 0], ["Pt", "4b", 0.5, 0.5, 0.5], ["Zn", "24e", 0.2477, 0, 0]], "relaxed_in": "r²SCAN", "starting_structure": "a calculated one from the Alexandria database"}, "values": {"plasma_frequency_eV": 3.72, "rms_fermi_velocity_1e5_m_per_s": 6.29, "resistivity_times_mean_free_path_1e-16_ohm_m2": 24.8}, "ground_state": {"method": "r²SCAN", "program": "dft", "energy_above_hull_meV_per_atom": 72, "magnetic_order": "none"}, "notes_on_the_results": {"notes": ["On their own k-mesh, these sums have 0.30 states per eV and atom at the Fermi level."]}, "run_times": {"this_property": ["r²SCAN single point with band energies, 2 runs (10 atoms, 6×6×6 k-mesh): 10 s (bands at 20 k-points) and 15 s (bands at 45 k-points) on 4 vCPUs (AMD EPYC).", "r²SCAN single point with band energies (10 atoms, 6×6×6 k-mesh, bands at 320 k-points): 22 s on 16 vCPUs (AMD EPYC).", "BoltzTraP2, band interpolation and Boltzmann transport, 2 runs (10 atoms): 9 s (4 bands, 20 irreducible k-points) and 12 s (5 bands, 45 irreducible k-points) on 4 vCPUs (Intel Xeon).", "Together these used 8.9 vCPU-minutes."]}}